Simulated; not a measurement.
{"formula": "NbFe4Pt", "space_group": "F-43m", "property": "magnetic moments under pressure", "method": {"name": "r²SCAN, from cells of slightly less and more volume with the shape and atoms relaxed, at 0 K", "program": "dft", "known_error": "In our tests of r²SCAN on three strongly magnetic metals, the net moment's fall with pressure was within 12% of the measured one in two of them, but three times too small in YFe₂, and in 29 crystals whose d ln m/d ln V was 1 or more, another meta-GGA found no magnetic order in half, and typically differed by a factor of two in the rest."}, "notes": ["The values leave out spin–orbit coupling.", "The remaining notes are on the crystal's structure and ground state.", "r²SCAN puts the magnetic metals Cr, Fe and Co too low in energy beside many of their compounds, so one that has been made can seem unstable, most of all where that element is among its competing phases.", "r²SCAN can give a metal moments that are too large, or that the real one lacks, and can choose the wrong order."], "values": {"log_moment_slope_with_log_volume": 0.88, "hydrostatic_bulk_modulus_GPa": 199}, "structure": {"cell": {"a": 6.804}, "sites": [["Nb", "4a", 0, 0, 0], ["Fe", "16e", 0.6258, 0.6258, 0.6258], ["Pt", "4c", 0.25, 0.25, 0.25]], "relaxed_in": "r²SCAN", "starting_structure": "a calculated one from the Open Quantum Materials Database"}, "ground_state": {"method": "r²SCAN", "program": "dft", "energy_above_hull_meV_per_atom": 48, "magnetic_order": "ferrimagnetic"}, "notes_on_the_results": {"notes": ["With 2% less and more volume (steps of 0.02 in ln V), and the shape and atoms relaxed, in the same magnetic order, the pressure changes by +4.18 and −3.78 GPa, which is a bulk modulus of 199 GPa.", "The integral of the spin density's size, which is 2.07 μB per atom, changes by −1.75% when squeezed and by +1.76% when stretched, so d ln m/d ln V is 0.88. The net moment changes by −0.052 and +0.052 μB per formula unit."]}, "run_times": {"this_property": ["r²SCAN relaxation in a fixed cell, 3 runs (6 atoms, 10×10×10 k-mesh, spin-polarised): from 8 s (1 step) to 10 s (2 steps) on 16 vCPUs (AMD EPYC), summing to 27 s."]}}